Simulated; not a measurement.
{"formula": "V3Co4Ga", "space_group": "P4/mmm", "property": "optical response and colour of a metal", "method": {"name": "r²SCAN", "program": "dft", "known_error": "In our tests on 21 metals, its reflectance near 633 nm missed the measured one by 4 percentage points in the median, but by 19 to 28 in copper, TiN and AuAl₂, and in an earlier test by 38 in VN."}, "notes": ["The spectrum is that of independent particles, without local fields or spin–orbit coupling. The free electrons' damping isn't calculated, but taken as 0.1 eV. The transitions between bands are smeared by 0.1 eV, and their lifetimes, which would smooth peaks and dips, are left out.", "A reflectance is a flat surface's at normal incidence, and the colour is that of its mirror reflection in daylight. They and ε are means over polarisations. The film is free-standing and has that mean ε, and the sunlight is AM1.5G. The sphere is far smaller than the wavelength, and a value for a range is a mean over photon energy.", "These are the figures of the magnetic order that is given, and can change much with that order. The plasma energy and colour can be far off if the moments are false.", "The lowest plasmon is taken as the first energy at which ε₁ rises through zero with an ε₂ under 2, or under 5 if that zero is sharp. The strongest peak of energy loss can lie far higher. Over 8 eV ε₁ often grazes zero, so the plasmon can be many eV wide, and another zero could have counted. Its energy hasn't been tested against measurement.", "The remaining notes are on the crystal's structure and ground state.", "r²SCAN puts the magnetic metals Cr, Fe and Co too low in energy beside many of their compounds, so one that has been made can seem unstable, most of all where that element is among its competing phases.", "r²SCAN can give a metal moments that are too large, or that the real one lacks, and can choose the wrong order."], "values": {"unscreened_plasma_energy_of_free_electrons_eV": 2.0, "least_unscreened_plasma_energy_over_polarisations_eV": 1.65, "polarisation_of_plasmon_and_onset": "across c", "lowest_plasmon_eV": 16.52, "interband_onset_eV": null, "reflectance_percent": {"450 nm": 58, "550 nm": 59, "633 nm": 59, "650 nm": 58}, "permittivity_at_633_nm": {"ε1": 19, "ε2": 36}, "interband_ε2": {"0.5 eV": 51, "0.75 eV": 26, "1 eV": 21, "1.25 eV": 23, "1.5 eV": 22, "2 eV": 36, "3 eV": 29, "5 eV": 7.9}, "colour_CIELAB": {"L*": 81, "a*": 1, "b*": 1, "C*": 1}, "sunlight_absorbed_by_an_opaque_piece_percent": 44, "daylight_through_a_10_nm_film_percent": 12, "width_of_hyperbolic_range_eV": 0.0, "absorption_of_a_small_sphere_in_water_um2_per_um3": {"400 to 700 nm": 7.4, "700 to 1350 nm": 2.7}, "mean_interband_ε2_from_800_to_2500_nm": 26}, "structure": {"cell": {"a": 4.066, "c": 5.753}, "sites": [["V", "1a", 0, 0, 0], ["V", "1b", 0, 0, 0.5], ["V", "1c", 0.5, 0.5, 0], ["Co", "4i", 0, 0.5, 0.2482], ["Ga", "1d", 0.5, 0.5, 0.5]], "relaxed_in": "r²SCAN", "starting_structure": "a calculated one from the Alexandria database"}, "ground_state": {"method": "r²SCAN", "program": "dft", "energy_above_hull_meV_per_atom": 26, "magnetic_order": "ferromagnetic"}, "notes_on_the_results": {"notes": ["The free electrons' plasma energy is 2.00 eV (2.2 across c and 1.6 along c). The plasmon is given for light polarised across c, where the crystal conducts best. That polarisation's ε₁ first rises through zero at 0.68 eV, but with an ε₂ of 29 that is too damped to count as a plasmon. The lowest zero that is sharp, or has little loss, is the plasmon at 16.52 eV.", "Up to 8 eV, the mean ε₂ of the transitions between bands has a local peak of 36 at 2.0 eV. For light polarised across c, the ε₂ of the transitions between bands is already over 1 at 0.3 eV, the lowest energy that is looked at, so no onset is given. A clear window, in which it stays under 1 just above the plasmon, is looked for only where the plasmon lies under 5 eV.", "The absorption of a small sphere of it in water has no strong, clear peak between 0.5 and 5 eV, but rises to 60 μm² per μm³ by 5 eV. The sphere's plasmon needs ε₁ near −3.5 and a small ε₂.", "From 0.37 eV to 0.68 eV, ε₁ is negative for one polarisation and positive for another, and that is the widest of several such stretches. But to count as hyperbolic it has to be larger in size than ε₂ in both, and no such range is 0.05 eV wide. Within that stretch it comes nearest at 0.56 eV, where ε is −7.5 + 46i across c and 10 + 45i along c."]}, "run_times": {"this_property": ["r²SCAN single point with independent-particle optics (8 atoms, 864 k-points, 132 bands, k·p interpolation between the k-points, spin-polarised): 3.1 min on 4 vCPUs (AMD EPYC)."]}}